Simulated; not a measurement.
{"subject": "Segregation of Ti in place of Ru to the Σ3 (111)[1-10] symmetric tilt boundary of RuAl (CsCl type)", "series": ["Guests in place of Ru at the Σ3 (111)[1-10] symmetric tilt boundary of RuAl (CsCl type), in which the guest changes", "Ti in place of Ru at the grain boundaries of RuAl (CsCl type), in which the boundary changes"], "method": "Plane-wave PAW r²SCAN, at a cutoff of 450 eV, with no spin–orbit coupling, zero-point energy or entropy. The periodic cell has 112 sites and one guest for every 0.62 nm² of the boundary, 8.4 Å from its images. Its size is fixed, and its second boundary, whose atoms are held, is 12.5 Å away. The learned potential PET-MAD proposed forms at the boundary from 24 starts. r²SCAN relaxed 2 of those forms, mostly the likeliest to be lowest. The perfect crystal, in a cell of 128 sites, was searched likewise. Throughout, the perfect crystal included, the guest replaces one Ru atom. It may prefer another sort of site, which isn't compared here. A guest beside a vacancy wasn't tried, and a large one may lie lower there. Relaxations ran to 0.015 eV/Å, looser than the program's default, on 6 k-points with a Gaussian smearing of 0.25 eV. Each energy is a single point on 39 k-points, at a smearing of 0.15 eV, with a search for lower electronic states, extrapolated to no smearing. In those the program solves a few k-points and interpolates to the rest, which isn't its default, and the search's trials take a coarser mesh. The other cells' meshes are about as dense. The other methods are such single points on r²SCAN's lowest structures, scaled to their own volume of RuAl: PBEsol (360 eV, lengths × 0.9975) and RPBE (360 eV, lengths × 1.0131). Neighbours are an element's atoms up to 1.25 times as far as its nearest. A segregation energy is a form's energy less that of the guest's lowest form in the perfect crystal, so a negative one means that the boundary binds it. Whether the guest would dissolve or precipitate isn't tested.", "known_errors": "In our tests on 6 cases in conducting compounds, twice the area moved the lowest segregation energy by 0.03 eV on average (3% of the mean size, and at most 0.05 eV), and the change in the work of separation by 0.02 eV on average (2% of the mean size, and at most 0.03 eV). Harder searches on other potentials found a form over 0.05 eV lower, in the bulk or at the boundary, in 1 of 20 random cases, and on the faces in 1 of 20. The wider cells were of NiAl, RuAl and TiN, the searches were in those, ZrN and TaN, and neither had a silicide or an antisite.", "lab_check": "Too few measurements could be compared to pass or fail our segregation energies in conducting compounds. Against the only one, a loosely measured free energy in NiAl, r²SCAN bound the guest too strongly, by 438% of the measured size.", "clean_boundary": {"method": "r²SCAN", "crystal": "CsCl type", "sigma": 3, "disorientation_deg": 60.0, "energy_J_m2": 1.557, "excess_volume_A": 0.43, "work_of_separation_J_m2": 4.41, "roomiest_hole_radius_A": 2.08, "roomiest_hole_radius_in_the_bulk_A": 1.67, "repeat_in_coincidence_cells": 1, "found_by": "A search of 1,140 trials on interatomic potentials, ranked by the learned PET-MAD, varied the grains' slide, the boundary's number of atoms and its repeat, at the crystal's composition. r²SCAN relaxed the lowest candidates, and this is the lowest of those that ended soundly, or the simplest that ties with it."}, "in_the_perfect_crystal": [{"form": "in place of Ru", "r²SCAN": {"site_without_the_guest": {"neighbours": "8 Al at a mean 2.58 Å and 6 Ru at a mean 2.98 Å", "Voronoi_volume_A3": 13.3}, "guest_to_neighbours_A": {"Al": [2.74, 2.74, 2.74, 2.74, 2.74, 2.74, 2.74, 2.74], "Ru": [2.85, 2.85, 2.85, 2.85, 2.86, 2.86]}, "guest_Voronoi_volume_A3": 14.4, "largest_move_of_the_host_A": 0.15, "guest_Bader_charge_e": 1.24, "guest_Hirshfeld_moment_muB": 0.0}, "PBEsol": {"guest_Hirshfeld_moment_muB": 0.0}, "RPBE": {"guest_Hirshfeld_moment_muB": 0.0}}], "at_the_boundary": [{"form": "in place of Ru, 1.2 Å from the plane", "such_places_per_nm2": 12.98, "r²SCAN": {"site_without_the_guest": {"neighbours": "4 Ru at a mean 2.70 Å and 7 Al at a mean 2.63 Å", "Voronoi_volume_A3": 13.6}, "guest_to_neighbours_A": {"Ru": [2.26, 2.67, 2.67, 2.67], "Al": [2.64, 2.71, 2.71, 2.71, 2.8, 2.8, 2.8]}, "guest_Voronoi_volume_A3": 14.1, "largest_move_of_the_host_A": 0.16, "guest_Bader_charge_e": 1.18, "guest_Hirshfeld_moment_muB": 0.0, "segregation_energy_eV": -0.67}, "PBEsol": {"guest_Hirshfeld_moment_muB": 0.0}, "RPBE": {"guest_Hirshfeld_moment_muB": 0.0}}, {"form": "in place of Ru, 2.6 Å from the plane", "such_places_per_nm2": 12.98, "r²SCAN": {"site_without_the_guest": {"neighbours": "8 Al at a mean 2.62 Å and 6 Ru at a mean 2.96 Å", "Voronoi_volume_A3": 13.5}, "guest_to_neighbours_A": {"Ru": [2.65, 2.65, 2.65, 3.06, 3.06, 3.06], "Al": [2.66, 2.66, 2.66, 2.73, 2.83, 2.83, 2.83, 2.93]}, "guest_Voronoi_volume_A3": 14.4, "largest_move_of_the_host_A": 0.21, "guest_Bader_charge_e": 1.26, "guest_Hirshfeld_moment_muB": 0.0, "segregation_energy_eV": -0.39}}], "lowest_form": {"segregation_energy_eV": {"r²SCAN": -0.67, "PBEsol": -0.74, "RPBE": -0.66}, "agreement": "The methods agree on the sign. In r²SCAN, PBEsol and RPBE the boundary binds the guest. They span 0.08 eV, or 11% of the largest."}, "cohesion": {"method": "The cell is parted at a weak cut, though not the weakest, by 13 Å of vacuum, with a dipole correction, and relaxed. The change in the work of separation is the guest's energy on the faces less that in its lowest form at the boundary (Rice and Wang's measure), so a positive one strengthens it and a negative one embrittles it. This is ideal brittle parting, with no plasticity, and it matters only as far as the guest gathers there. r²SCAN relaxed 3 of the potential's forms on the faces.", "lab_check": "Too few measurements could be compared to pass or fail our changes to cohesion in conducting compounds. r²SCAN had the right sign for 0 of 2 guests that mechanical tests find to strengthen NiAl's boundaries, or for 2 of 2 with the guest left where the cut finds it. No other compound was checked.", "doubts": ["Some of these results are doubtful; see the notes after them."], "with_the_guest_in_its_lowest_form_on_or_just_under_either_face": {"form": "0.8 Å beyond the outermost plane of a face that ends in Ru, with one Ru site left empty on the other face", "r²SCAN": {"site_without_the_guest": {"neighbours": "7 Al at a mean 2.57 Å and 3 Ru at a mean 3.02 Å"}, "guest_to_neighbours_A": {"Ru": [2.41, 2.51, 2.51, 2.51], "Al": [2.81, 2.81, 2.82]}, "largest_move_of_the_host_A": 0.62, "guest_Bader_charge_e": 1.2, "guest_Hirshfeld_moment_muB": 0.22, "change_in_work_function_eV": -0.18, "segregation_energy_eV": -2.31}, "PBEsol": {"guest_Hirshfeld_moment_muB": 0.01}, "RPBE": {"guest_Hirshfeld_moment_muB": 0.03}, "change_in_work_of_separation_eV_per_guest": {"r²SCAN": -1.63, "PBEsol": -2.17, "RPBE": -1.74}, "at_this_coverage": {"r²SCAN": {"J_m2": -0.42, "percent_of_the_clean_work": -9.6}}, "agreement": "The methods agree on the sign. In r²SCAN, PBEsol and RPBE it lowers the work of this parting, which may not be the easiest. They span 0.54 eV, or 25% of the largest."}, "with_the_guest_left_where_that_cut_finds_it": "the same form", "notes_on_the_results": {"doubts": ["A form that counts on the faces moves three or more of the host's atoms by over 0.6 Å in this narrow cell, so its energy may depend on the coverage. ", "In r²SCAN, PBEsol and RPBE, on the faces, the cell without the guest is magnetic, and the guest can change its moments.", "So its faces are metastable, and the value of a guest that disturbs them is unsure by up to about 0.8 eV."]}}, "structure": {"about": "The lowest form at the boundary, relaxed in r²SCAN, in Å, from the guest outwards. The boundary is normal to z.", "cell": [[8.437, 0.0, 0.0], [4.219, 7.307, 0.0], [0.0, 0.0, 24.968]], "atoms": "Ti 0.00 0.00 0.00; Ru 0.00 0.00 2.26; Al 0.00 0.00 -2.64; Ru 2.00 -1.16 -1.33; Ru -2.01 -1.16 -1.33; Ru 0.00 2.32 -1.33; Al 0.00 -2.57 -0.84; Al 2.23 1.29 -0.84; Al -2.23 1.29 -0.84; Al 2.16 -1.25 1.26; Al -2.16 -1.25 1.26; Al 0.00 2.50 1.26; Al 2.08 1.20 3.11; Al -2.08 1.20 3.12; Al 0.00 -2.40 3.12; Ru 0.00 -2.43 -3.33; Ru 2.10 1.21 -3.33; Ru -2.10 1.21 -3.33; Ru -2.13 -3.64 0.04; Ru -4.22 -0.03 0.04; Ru 2.13 -1.23 3.82; Ru 0.00 2.46 3.82; Ru -2.13 -1.23 3.82; Ru 4.22 0.03 2.36; Ru 2.13 3.64 2.36; Al 0.00 2.43 -4.20; Al 2.10 -1.21 -4.20; Al -2.10 -1.21 -4.20; Al 0.00 0.00 4.87; Al -4.22 -2.44 -0.76; Al 2.11 -3.65 -2.57; Al 4.22 0.00 -2.57; Al 2.11 3.65 -2.57; Al 4.22 2.44 1.09; Ru 0.00 0.00 -5.10; Ru 4.22 2.44 -1.57; Al -4.22 -2.43 3.16; Ru -4.22 -2.43 -3.29; Ru 4.22 2.44 3.74; Ru 2.10 1.22 5.66; Ru 0.00 -2.43 5.66; Ru -2.10 1.22 5.66; Al 2.12 1.22 -5.96; Al -2.12 1.22 -5.96; Al 0.00 -2.44 -5.96; Al 4.22 2.44 -4.22; Al 4.22 0.00 4.94; Al 2.11 -3.65 4.94; Al -2.11 -3.65 4.94; Ru -2.12 -3.65 -5.07; Ru -4.22 -0.01 -5.07; Al 2.11 -1.22 6.54; Al -2.11 -1.22 6.54; Al 0.00 2.43 6.54; Ru 0.00 2.43 -6.83; Ru 2.11 -1.22 -6.83; Ru -2.11 -1.22 -6.83; Ru -6.31 -3.64 0.04; Ru 0.00 0.00 7.40; Ru -4.22 -2.43 5.70; Al 0.00 0.00 -7.57; Ru 6.30 3.64 2.36; Al -4.22 -2.44 -5.96; Al 4.22 2.44 6.52; Ru 4.22 2.43 -6.83; Ru 4.22 0.00 7.42; Ru 2.11 3.65 7.42; Al 2.11 1.22 8.29; Al -2.11 1.22 8.29; Al 0.00 -2.43 8.29; Al -2.11 3.65 -7.56; Al 2.11 3.65 -7.56; Al -4.22 0.00 -7.56; Ru -6.32 -3.65 -5.07; Ru 2.11 1.22 -8.70; Ru -2.11 1.22 -8.70; Ru 0.00 -2.44 -8.70; Ru 0.00 2.43 9.16; Ru 2.11 -1.22 9.16; Ru -2.11 -1.22 9.16; Al -4.22 -2.44 8.31; Al 2.11 -1.22 -9.36; Al -2.11 -1.22 -9.36; Al 0.00 2.44 -9.36; Al 0.00 0.00 9.90; Ru -4.22 -2.44 -8.71; Ru 0.00 0.00 -10.15; Ru 4.22 2.43 9.16; Ru 6.32 3.65 7.42; Al 4.22 2.44 -9.36; Al 2.11 3.65 9.91; Al 4.22 0.00 9.91; Ru 4.22 0.00 -10.15; Ru 2.11 3.65 -10.15; Ru -2.11 1.22 11.04; Ru 2.11 1.22 11.04; Ru 0.00 -2.44 11.04; Al 2.11 1.22 -11.31; Al 0.00 -2.44 -11.31; Al -2.11 1.22 -11.31; Al 2.11 -1.22 11.70; Al -2.11 -1.22 11.70; Al 0.00 2.44 11.70; Ru -4.22 -2.44 11.04; Al 6.33 3.65 9.91; Al -4.22 -2.44 -11.31; Ru 0.00 0.00 -12.47; Ru 6.33 3.65 -10.15; Al 4.22 2.44 11.70; Ru 4.22 0.00 -12.47; Ru 2.11 3.65 -12.47; Ru 6.33 3.65 -12.47"}, "run_times": ["relaxations with the learned potential PET-MAD, which propose the guest's sites, 3 runs (112 to 128 atoms): 54 to 107 s each on 16 vCPUs (AMD EPYC).", "r²SCAN relaxation, 11 runs (112 to 128 atoms): 88 to 4,535 s each on 8 vCPUs (AMD EPYC, Intel Xeon).", "r²SCAN single point, with a search for lower electronic states, in the DFT code, 2 runs (112 to 128 atoms): 162 to 1,093 s each on 16 vCPUs (AMD EPYC, AMD EPYC 9R45).", "r²SCAN single point, with a search for lower electronic states, in the DFT code, 2 runs (112 to 128 atoms): 34 to 79 s each on one H200.", "PBEsol stresses of the perfect crystal, for its lattice, in the DFT code (2 atoms): 5 s on 16 vCPUs (AMD EPYC).", "PBEsol single point, with a search for lower electronic states, in the DFT code, 3 runs (112 to 128 atoms): 17 to 33 s each on one H200.", "RPBE stresses of the perfect crystal, for its lattice, in the DFT code (2 atoms): 5 s on 16 vCPUs (AMD EPYC).", "RPBE single point, with a search for lower electronic states, in the DFT code, 2 runs (112 to 128 atoms): 26 to 56 s each on one H200.", "RPBE single point, with a search for lower electronic states, in the DFT code (128 atoms): 21 s on one H100.", "r²SCAN single point, with a search for lower electronic states, in the DFT code, 3 runs (112 atoms): 586 to 1,002 s each on 8 vCPUs (AMD EPYC, Intel Xeon).", "PBEsol single point, with a search for lower electronic states, in the DFT code, 2 runs (112 atoms): 312 to 1,182 s each on 8 vCPUs (AMD EPYC, Intel Xeon).", "RPBE single point, with a search for lower electronic states, in the DFT code, 2 runs (112 atoms): 357 to 506 s each on 8 vCPUs (AMD EPYC, Intel Xeon).", "PBEsol single point, with a search for lower electronic states, in the DFT code (112 atoms): 988 s on 16 vCPUs (Intel Xeon).", "RPBE single point, with a search for lower electronic states, in the DFT code (112 atoms): 1,827 s on 16 vCPUs (Intel Xeon)."]}